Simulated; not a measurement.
{"step": "Si–H + H in a bond of the channel → bare Si + H₂, in a cell of charge +1", "site": "a dangling bond on Si, backed by three Si", "place": "1.0 Å into the Si from interface 2, Si(001) under Si₂N₂O", "stack": "Si₂N₂O on Si(001)", "series": ["H that takes the H off one passivated site (at H120, a dangling bond on Si, backed by three Si) in a stack of Si₂N₂O on Si(001), by that H", "the step X–H + H in a bond of the channel → bare X + H₂, in a cell of charge +1 (X is the site's own atom), at the dangling bonds in a stack of Si₂N₂O on Si(001)"], "model": "The clean cell has 244 atoms and is 11.5 × 11.5 Å in the plane. It repeats 18 Å of Si and 10 Å of amorphous Si₂N₂O, with no vacuum. In the plane the Si has r²SCAN's lattice constant (a = 5.444 Å). The film is one small, fully bonded network of about 2.9 g/cm³, which stands in for the glass. The channel's atoms with one, two and three bonds to O or N number 2, 6 and 1 at interface 1, and 2, 6 and 1 at interface 2. The cell is one of 48 networks that were annealed by switching bonds under a model of springs, with eight H atoms on chosen sorts of site. The learned potential PET-MAD relaxed the lowest, and r²SCAN chose among eight for a low energy, a clean gap, a small field in the channel and a usual density. The first choice broke bonds as it aged, and this is a later one. The cell was aged until 47 anneals and pushes with PET-MAD proposed nothing that r²SCAN put 0.01 eV lower. r²SCAN then relaxed its atoms and its period. A real interface has many local structures, and this is only one.", "method": "Plane-wave PAW DFT in our DFT code, with waves that fade out about a cutoff of 510 eV and end at 561, the one k-point (¼, ¼, ¼) and 0.01 eV of Gaussian smearing. A model of springs sketched routes for this step, with its possible partners and the sides from which they meet. A learned potential followed those, and proposed 4 routes. The meta-GGA r²SCAN took a single point at each one's top, and relaxed the ends of each, with all atoms free in a fixed lattice. It ran a climbing-image nudged elastic band of five inner images on 2 of them, and the one with about the lowest top is given, with a preference for the named bonds and for low ends. The screened hybrid HSE06 then relaxed that route's ends and band again. The values in the double range-separated hybrid HISS are single points on HSE06's structures. A charge's periodic images are removed by this study's own solution of Komsa and Pasquarello's model for layered dielectrics. A band edge is the bulk's in the same functional, lined up by the potential in its layer. Every functional's start, top and end were solved with a search for lower electronic states. This is one step at one site of one model, and another mechanism can be lower. The energies have no vibrations, tunnelling or temperature.", "known_errors": "Against 10 measured activation energies of H₂'s reaction with dangling bonds and of the H's loss, with zero-point terms, HSE06 was 0.35 eV off on average (16% of their size). That missed our marks, but beat predicting no change between like cases. The others' mean misses were: HISS 0.36 eV (17%), r²SCAN 0.39 eV (18%). At the Si and Ge of a channel, its barriers counted from H₂ in the gas were on average 0.33 eV too low (21%), and its energies to free an H atom 0.48 eV too high (18%). Some of the measured barriers count from H₂ dissolved in the oxide, which could move that first error by 0.1 eV (6%) either way. Those are all in Si, SiGe, SiC or SiO₂, and no other material's, passivant's or step's energy was checked. In 162 cases drawn at random, a wider search from another seed found a top over 0.1 eV lower in r²SCAN for 11, by up to 1.05 eV (65% of its barrier). In 124 cases, VASP's r²SCAN barrier on the same structures differed by 0.01 eV on average (0.9%). A site alone was relaxed once from the clean stack's structure, with no search for lower forms. ", "notes": ["In HSE06 and r²SCAN the end's H₂ is stretched, so it is bound to the site and not free.", "In r²SCAN another route's start, with the reactants placed otherwise, lies 0.46 eV under this one's, so the barrier from there is that much higher."], "conventions": "The reaction energy is the end's less the start's. Each is this route's own local minimum, with the reactants or the products side by side, and their lowest form can lie well under it. Atoms keep their numbers in the clean stack, but for added ones and the site's own H, which follow those, and z runs across the layers. Each near atom is given in one periodic image, so a bond may cross the cell's edge. An IAO charge is an atom's charge in our DFT code's intrinsic atomic orbitals. This thin cell's gap is wider than the bulk's, so it can hold a carrier on atoms that it would leave in a thick layer.", "bonds_in_HSE06": {"broken": ["Si8–H245", "Si16–H246"], "formed": ["Si8–Si16", "H245–H246"]}, "barrier_eV": {"HSE06": 0.78, "HISS": 0.92, "r²SCAN": 0.76}, "reverse_barrier_eV": {"HSE06": 0.3, "HISS": 0.37, "r²SCAN": 0.24}, "reaction_energy_eV": {"HSE06": 0.47, "HISS": 0.55, "r²SCAN": 0.52}, "eV over the neutral dangling bond alone, H₂ in the gas and a hole at the valence edge of Si": {"start": {"HSE06": -0.3, "HISS": -0.56, "r²SCAN": -0.02}, "top": {"HSE06": 0.48, "HISS": 0.36, "r²SCAN": 0.74}, "end": {"HSE06": 0.18, "HISS": 0.0, "r²SCAN": 0.49}}, "agreement_of_the_functionals": {"spread_of_the_barrier": "0.16 eV, or 21% of HSE06's barrier", "all_give_the_reaction_energy_one_sign": true}, "paths": {"HSE06": {"distance_along_it_angstrom": [0.0, 0.33, 0.74, 1.1, 1.55, 1.92, 2.39], "uncorrected_energy_eV": [0.0, 0.06, 0.42, 0.77, 0.57, 0.49, 0.46], "lengths_angstrom": {"Si8–Si16": [2.94, 2.77, 2.55, 2.47, 2.38, 2.36, 2.35], "Si8–H245": [1.47, 1.47, 1.5, 1.59, 1.76, 1.81, 1.86], "Si9–H246": [2.86, 2.71, 2.71, 2.87, 3.1, 3.3, 3.52], "Si16–H246": [1.62, 1.6, 1.72, 2.03, 2.48, 2.74, 3.0], "H245–H246": [2.14, 1.93, 1.49, 1.07, 0.82, 0.8, 0.79]}}, "r²SCAN": {"distance_along_it_angstrom": [0.0, 0.38, 0.74, 1.16, 1.55, 2.03, 2.44], "uncorrected_energy_eV": [0.0, 0.07, 0.35, 0.75, 0.62, 0.53, 0.5], "lengths_angstrom": {"Si8–Si16": [2.96, 2.74, 2.56, 2.46, 2.38, 2.36, 2.35], "Si8–H245": [1.48, 1.47, 1.49, 1.59, 1.75, 1.82, 1.86], "Si9–H246": [2.85, 2.68, 2.69, 2.88, 3.07, 3.3, 3.53], "Si16–H246": [1.63, 1.6, 1.7, 2.07, 2.45, 2.77, 3.04], "H245–H246": [2.16, 1.93, 1.56, 1.05, 0.83, 0.8, 0.79]}}}, "hydrogen's_vibrations_in_r²SCAN": {"moving_atoms_with_all_others_held": ["H245", "H246"], "harmonic_modes_per_cm": {"start": [406, 549, 674, 1003, 1755, 2247], "top": ["933i", 493, 650, 838, 1680, 1888], "end": [300, 386, 553, 785, 986, 3582]}, "zero_point_energy_to_add_eV": {"barrier": {"H": -0.067, "D": -0.048}, "reverse_barrier": {"H": -0.065, "D": -0.046}, "reaction_energy": {"H": -0.003, "D": -0.002}}}, "rates": {"about": "Estimates as (kT/h) exp(−barrier/kT), with any zero-point term above, and with no entropy or tunnelling. They are for atoms that already lie as at that end, so the supply of a reactant isn't in them. A barrier under 0.15 eV has none, nor has a path with no top between its ends, or an end that is held or that lies over a dip. The isotope ratio is from the harmonic partition functions of the modes above. An error of 0.1 eV is a factor of 18 at 125 °C, and of 6 at 400 °C.", "forward at 125 °C": {"log10_per_second": {"HSE06": 3.9, "HISS": 2.1, "r²SCAN": 4.1}, "spread_in_decades": 2.0, "rate_over_that_with_D_for_every_moving_H": 2.0}, "forward at 400 °C": {"log10_per_second": {"HSE06": 7.8, "HISS": 6.8, "r²SCAN": 8.0}, "spread_in_decades": 1.2, "rate_over_that_with_D_for_every_moving_H": 1.7}, "reverse at 125 °C": {"log10_per_second": {"HSE06": 9.9, "HISS": 9.1, "r²SCAN": 10.7}, "spread_in_decades": 1.6, "rate_over_that_with_D_for_every_moving_H": 2.4}, "reverse at 400 °C": {"log10_per_second": {"HSE06": 11.4, "HISS": 10.9, "r²SCAN": 11.8}, "spread_in_decades": 0.9, "rate_over_that_with_D_for_every_moving_H": 2.0}}, "electrons_in_HSE06": {"gap of Si, eV": 1.13, "start": {"iao_charges": {"H245": -0.06, "H246": -0.07, "Si8": 0.29, "Si9": 0.85, "Si16": 0.14}, "localised orbitals over the valence edge of Si": [{"eV": 1.07, "spin": "both", "filling": 0.0, "largest_shares": {"Si8": 0.13, "Si16": 0.09, "H246": 0.06, "Si2": 0.04}}]}, "top": {"iao_charges": {"H245": 0.02, "H246": 0.14, "Si8": 0.16, "Si9": 0.84, "Si16": -0.05}, "localised orbitals over the valence edge of Si": [{"eV": 1.46, "spin": "both", "filling": 0.0, "largest_shares": {"Si8": 0.07, "H246": 0.05, "Si17": 0.04, "Si16": 0.03}}]}, "end": {"iao_charges": {"H245": 0.09, "H246": 0.11, "Si8": 0.2, "Si9": 0.84, "Si16": -0.06}, "localised orbitals over the valence edge of Si": [{"eV": 1.06, "spin": "both", "filling": 0.0, "largest_shares": {"Si8": 0.16, "Si2": 0.04, "Si17": 0.04, "Si20": 0.04}}]}}, "ends_in_HSE06": {"start": [{"atom": "H245", "bonds_angstrom": {"Si8": 1.475}}, {"atom": "H246", "bonds_angstrom": {"Si16": 1.624, "Si8": 1.628}, "bond_angles_degrees": [129.0]}, {"atom": "Si8", "bonds_angstrom": {"H245": 1.475, "H246": 1.628, "Si17": 2.36, "Si2": 2.409}, "bond_angles_degrees": [87.1, 104.5, 107.5, 116.5, 118.1, 119.4]}, {"atom": "Si9", "bonds_angstrom": {"N154": 1.804, "N142": 1.806, "Si18": 2.324, "Si16": 2.353}, "bond_angles_degrees": [105.9, 106.6, 106.9, 107.9, 108.9, 120.0]}, {"atom": "Si16", "bonds_angstrom": {"H246": 1.624, "Si19": 2.323, "Si24": 2.351, "Si9": 2.353}, "bond_angles_degrees": [89.9, 109.4, 109.4, 113.6, 114.4, 116.6]}], "end": [{"atom": "H245", "bonds_angstrom": {"H246": 0.795}}, {"atom": "H246", "bonds_angstrom": {"H245": 0.795}}, {"atom": "Si8", "bonds_angstrom": {"Si16": 2.355, "Si17": 2.364, "Si2": 2.446}, "bond_angles_degrees": [113.0, 115.6, 117.8]}, {"atom": "Si9", "bonds_angstrom": {"N154": 1.811, "N142": 1.815, "Si18": 2.343, "Si16": 2.354}, "bond_angles_degrees": [105.7, 106.2, 106.3, 107.6, 111.4, 119.6]}, {"atom": "Si16", "bonds_angstrom": {"Si19": 2.339, "Si9": 2.354, "Si8": 2.355, "Si24": 2.369}, "bond_angles_degrees": [87.0, 109.2, 109.7, 112.2, 116.6, 119.8]}]}, "near_atoms_in_HSE06_angstrom": {"start": {"H246": [-0.04, 0.07, 0.68], "H245": [0.48, -1.17, -0.98], "Si8": [0.86, -1.27, 0.45], "Si16": [-0.05, 1.08, 1.96], "O242": [0.72, 1.4, -2.22], "O240": [-2.39, -1.37, -0.37], "Si9": [-0.06, 2.92, 0.5], "O226": [-1.59, 0.11, -2.4], "Si208": [-2.01, -1.37, -1.94], "N142": [-1.55, 2.78, -0.51], "N154": [1.56, 2.94, -0.29], "O244": [-0.81, -2.41, -2.29], "Si181": [-0.48, 0.96, -3.25], "Si2": [3.26, -1.09, 0.45], "Si17": [-0.13, -3.01, 1.68], "Si214": [1.28, 2.94, -1.99], "Si24": [-2.05, 0.78, 3.16], "Si19": [1.92, 0.84, 3.15], "Si5": [-3.21, 2.66, 0.21], "N144": [3.87, -1.42, -1.14], "Si200": [-1.44, 3.46, -2.16], "Si4": [3.17, 3.05, 0.42], "Si20": [1.74, -3.1, 3.16], "N132": [0.1, 4.21, -2.18], "Si205": [-0.49, -3.15, -3.7], "Si18": [-0.23, 4.83, 1.82]}, "top, those over 0.1 Å from the start": {"H246": [0.0, 0.0, 0.0], "H245": [0.29, -0.77, -0.68], "Si8": [0.85, -1.17, 0.75], "Si16": [-0.01, 0.88, 1.84]}, "end, those over 0.1 Å from the start": {"H246": [0.45, -0.4, -0.84], "Si8": [0.85, -1.07, 0.84], "Si16": [-0.02, 0.88, 1.84], "Si9": [-0.05, 2.82, 0.5]}}, "other_routes_in_r²SCAN": ["Its top lies 0.11 eV over the given one's."], "run_times": ["r²SCAN relaxation in our DFT code (244 atoms): 43 s on 16 vCPUs (AMD EPYC).", "r²SCAN single point with a search for lower states in our DFT code, 5 runs (243 to 245 atoms): 87 to 460 s each on 16 vCPUs (AMD EPYC, Intel Xeon).", "sketches of the reaction's routes from a model of springs: 4 s on 2 vCPUs (AMD EPYC).", "searches for saddles and their ends with a learned potential, and not DFT (245 atoms): 43 s on one shared H100.", "r²SCAN single point in our DFT code, 4 runs (245 atoms): 31 to 51 s each on 16 vCPUs (AMD EPYC, Intel Xeon).", "r²SCAN relaxation of a reaction's end in our DFT code, 9 runs (243 to 245 atoms): 64 to 174 s each on 16 vCPUs (AMD EPYC, Intel Xeon).", "r²SCAN elastic band in our DFT code, 2 runs (245 atoms): 1,480 to 1,549 s each on 16 vCPUs (Intel Xeon).", "HSE06 relaxation in our DFT code (244 atoms): 251 s on 16 vCPUs (AMD EPYC).", "HSE06 single point with a search for lower states in our DFT code (244 atoms): 364 s on 32 vCPUs (AMD EPYC).", "HSE06 relaxation of a reaction's end in our DFT code, 2 runs (245 atoms): 568 to 618 s each on 16 vCPUs (Intel Xeon).", "HSE06 elastic band in our DFT code (245 atoms): 2,212 s on 32 vCPUs (AMD EPYC 9755).", "HSE06 single point with a search for lower states in our DFT code, 3 runs (245 atoms): 29 to 35 s each on one H100.", "HSE06 relaxation of a reaction's end in our DFT code (243 atoms): 20 s on one H200.", "HSE06 single point with a search for lower states in our DFT code (243 atoms): 26 s on one H200.", "HISS single point with a search for lower states in our DFT code, 3 runs (245 atoms): 45 to 53 s each on one H100.", "HISS single point with a search for lower states in our DFT code (244 atoms): 365 s on 32 vCPUs (AMD EPYC).", "HISS single point with a search for lower states in our DFT code (243 atoms): 43 s on one H200.", "r²SCAN displacements of hydrogen in our DFT code, 3 runs (245 atoms): 313 to 430 s each on 16 vCPUs (AMD EPYC, Intel Xeon)."]}